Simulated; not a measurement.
{"material": "amorphous P₀.₈Y₀.₂O₂.₃ on GaN", "family": "amorphous insulators on GaN and silicon carbide", "design": {"channel": "GaN", "host": "P", "guest": "Y", "share": 0.2, "nitrogen": 0}, "what": "one periodic stack of amorphous P₀.₈Y₀.₂O₂.₃ and GaN(0001), with two interfaces", "formula": "Ga120Y7H18N120O87P27", "method": "Quenched from the melt with the learned potential PET-MAD, and partly relaxed in r²SCAN with the channel's inner planes held. The barriers use this stack's line-up, HSE06 edges for the channel, and dielectric-dependent PBE0 edges for the vibrating glass. The channel is two mirrored halves, whose backs are capped with hydrogen and face each other across a gap.", "check_against_measurements": {"summary": "Barriers for holes were compared with 18 photoemission values from three groups, mostly of simple oxides on GaN. A change of insulator within one group's values was 0.63 eV off, against 1.03 eV for predicting no change, but among the metal oxides alone it was hardly better than predicting no change. Barriers for electrons failed the same check (1.6 eV off, no better than no change), and oxynitrides, the interface's own dipole and the other properties are unchecked.", "properties": {"barrier for holes": {"bar": "missed, with an error in a change of 0.63 eV, where 0.5 was allowed and predicting no change gives 1.03", "least_change_taken_as_resolved": "0.65 eV"}}, "failed": {"barrier for electrons": "an error in a change of 1.63 eV, against a bar of 0.50 and 1.60 for predicting no change"}}, "known_limit": "Against 12 measured cases on GaN and SiC, ten of this method's conduction edges were within about 0.8 eV, as often high as low. MgO's was about 3 eV too low, and that of an oxide of Al and Ti 1.5 eV too high. So a change in the barrier for electrons between insulators was no better than predicting none.", "caveats": ["By our own rule, a cell is partly crystallised if its cations' strongest Bragg peak is over half a perfect crystal's. Glassy ones have 0.15 to 0.4 of it, and some lie between.", "The hybrid's gaps of these glasses can miss those of real films by about 2 eV either way. Silica's is 9.9 eV against a measured 8.9 (Afanas'ev and Stesmans, 2000), and MgO's barriers on GaN are 2.3 eV for holes and 0.1 for electrons, against a measured 1.2 and 2.8 (Supardan and colleagues, 2019)."], "quench_ps": 13.8, "partly_crystallised": false, "strongest_bragg_peak_of_the_cations": 0.204, "barriers_ev": {"electrons": 5.283, "holes": 0.837}, "r2scan_gap_at_one_k_point_ev": 1.435, "largest_force_left_ev_angstrom": 0.09, "structure_from_learned_potential": {"lattice_angstrom": [[9.567, 5.524, 0.0], [-9.567, 5.524, 0.0], [0.0, 0.0, 48.429]], "sites_fractional": [["Ga", 0.9968, 0.497, 0.5792], ["Ga", 0.1643, 0.8329, 0.5772], ["Ga", 0.9977, 0.9988, 0.5786], ["Ga", 0.1715, 0.3409, 0.5794], ["Ga", 0.3379, 0.6678, 0.5769], ["Ga", 0.3325, 0.1653, 0.5785], ["Ga", 0.4996, 0.4977, 0.5764], ["Ga", 0.6659, 0.8345, 0.5781], ["Ga", 0.4915, 0.999, 0.5806], ["Ga", 0.6652, 0.3325, 0.5779], ["Ga", 0.8262, 0.6613, 0.5802], ["Ga", 0.8331, 0.1637, 0.5788], ["N", 0.1657, 0.664, 0.5669], ["N", 0.3301, 0.9989, 0.5644], ["N", 0.1652, 0.1689, 0.5674], ["N", 0.3352, 0.5002, 0.5641], ["N", 0.5011, 0.839, 0.5661], ["N", 0.497, 0.3283, 0.5644], ["N", 0.6654, 0.6683, 0.5655], ["N", 0.8333, 0.9997, 0.5645], ["N", 0.6642, 0.1633, 0.5676], ["N", 0.8338, 0.5, 0.5656], ["N", 0.9936, 0.8289, 0.5667], ["N", 0.9999, 0.332, 0.5666], ["Ga", 0.1662, 0.666, 0.5257], ["Ga", 0.3337, 0.0004, 0.525], ["Ga", 0.1667, 0.1673, 0.5261], ["Ga", 0.3336, 0.4996, 0.5247], ["Ga", 0.5008, 0.835, 0.5257], ["Ga", 0.4994, 0.3321, 0.5249], ["Ga", 0.6671, 0.6673, 0.5255], ["Ga", 0.8334, 0.0, 0.5251], ["Ga", 0.666, 0.1657, 0.5263], ["Ga", 0.8336, 0.5004, 0.5256], ["Ga", 0.9983, 0.8324, 0.5259], ["Ga", 0.0001, 0.333, 0.5259], ["N", 0.0, 0.5, 0.5125], ["N", 0.1667, 0.8333, 0.5125], ["N", 0.0, 0.0, 0.5125], ["N", 0.1667, 0.3333, 0.5125], ["N", 0.3333, 0.6667, 0.5125], ["N", 0.3333, 0.1667, 0.5125], ["N", 0.5, 0.5, 0.5125], ["N", 0.6667, 0.8333, 0.5125], ["N", 0.5, 0.0, 0.5125], ["N", 0.6667, 0.3333, 0.5125], ["N", 0.8333, 0.6667, 0.5125], ["N", 0.8333, 0.1667, 0.5125], ["Ga", 0.0, 0.5, 0.4721], ["Ga", 0.1667, 0.8333, 0.4721], ["Ga", 0.0, 0.0, 0.4721], ["Ga", 0.1667, 0.3333, 0.4721], ["Ga", 0.3333, 0.6667, 0.4721], ["Ga", 0.3333, 0.1667, 0.4721], ["Ga", 0.5, 0.5, 0.4721], ["Ga", 0.6667, 0.8333, 0.4721], ["Ga", 0.5, 0.0, 0.4721], ["Ga", 0.6667, 0.3333, 0.4721], ["Ga", 0.8333, 0.6667, 0.4721], ["Ga", 0.8333, 0.1667, 0.4721], ["N", 0.1667, 0.6667, 0.4589], ["N", 0.3333, 1.0, 0.4589], ["N", 0.1667, 0.1667, 0.4589], ["N", 0.3333, 0.5, 0.4589], ["N", 0.5, 0.8333, 0.4589], ["N", 0.5, 0.3333, 0.4589], ["N", 0.6667, 0.6667, 0.4589], ["N", 0.8333, 1.0, 0.4589], ["N", 0.6667, 0.1667, 0.4589], ["N", 0.8333, 0.5, 0.4589], ["N", 0.0, 0.8333, 0.4589], ["N", 1.0, 0.3333, 0.4589], ["Ga", 0.1667, 0.6667, 0.4185], ["Ga", 0.3333, 1.0, 0.4185], ["Ga", 0.1667, 0.1667, 0.4185], ["Ga", 0.3333, 0.5, 0.4185], ["Ga", 0.5, 0.8333, 0.4185], ["Ga", 0.5, 0.3333, 0.4185], ["Ga", 0.6667, 0.6667, 0.4185], ["Ga", 0.8333, 1.0, 0.4185], ["Ga", 0.6667, 0.1667, 0.4185], ["Ga", 0.8333, 0.5, 0.4185], ["Ga", 0.0, 0.8333, 0.4185], ["Ga", 1.0, 0.3333, 0.4185], ["N", 0.0, 0.5, 0.4053], ["N", 0.1667, 0.8333, 0.4053], ["N", 0.0, 0.0, 0.4053], ["N", 0.1667, 0.3333, 0.4053], ["N", 0.3333, 0.6667, 0.4053], ["N", 0.3333, 0.1667, 0.4053], ["N", 0.5, 0.5, 0.4053], ["N", 0.6667, 0.8333, 0.4053], ["N", 0.5, 0.0, 0.4053], ["N", 0.6667, 0.3333, 0.4053], ["N", 0.8333, 0.6667, 0.4053], ["N", 0.8333, 0.1667, 0.4053], ["Ga", 0.0, 0.5, 0.3648], ["Ga", 0.1667, 0.8333, 0.3648], ["Ga", 0.0, 0.0, 0.3648], ["Ga", 0.1667, 0.3333, 0.3648], ["Ga", 0.3333, 0.6667, 0.3648], ["Ga", 0.3333, 0.1667, 0.3648], ["Ga", 0.5, 0.5, 0.3648], ["Ga", 0.6667, 0.8333, 0.3648], ["Ga", 0.5, 0.0, 0.3648], ["Ga", 0.6667, 0.3333, 0.3648], ["Ga", 0.8333, 0.6667, 0.3648], ["Ga", 0.8333, 0.1667, 0.3648], ["N", 0.1667, 0.6667, 0.3516], ["N", 0.3333, 1.0, 0.3516], ["N", 0.1667, 0.1667, 0.3516], ["N", 0.3333, 0.5, 0.3516], ["N", 0.5, 0.8333, 0.3516], ["N", 0.5, 0.3333, 0.3516], ["N", 0.6667, 0.6667, 0.3516], ["N", 0.8333, 1.0, 0.3516], ["N", 0.6667, 0.1667, 0.3516], ["N", 0.8333, 0.5, 0.3516], ["N", 0.0, 0.8333, 0.3516], ["N", 1.0, 0.3333, 0.3516], ["H", 0.3333, 1.0, 0.3306], ["H", 0.1667, 0.1667, 0.3306], ["H", 0.3333, 0.5, 0.3306], ["H", 0.5, 0.8333, 0.3306], ["H", 0.6667, 0.6667, 0.3306], ["H", 0.6667, 0.1667, 0.3306], ["H", 0.8333, 0.5, 0.3306], ["H", 0.0, 0.8333, 0.3306], ["H", 1.0, 0.3333, 0.3306], ["Ga", 0.001, 0.4991, 0.001], ["Ga", 0.1653, 0.8287, 0.0001], ["Ga", 0.0049, 0.0007, 0.9996], ["Ga", 0.1697, 0.3273, 0.9981], ["Ga", 0.3278, 0.6635, 0.9998], ["Ga", 0.335, 0.1664, 0.0026], ["Ga", 0.5028, 0.4987, 0.9998], ["Ga", 0.6656, 0.8284, 0.0004], ["Ga", 0.5059, 0.9995, 0.0003], ["Ga", 0.6678, 0.3369, 0.0021], ["Ga", 0.8332, 0.6636, 0.0008], ["Ga", 0.8367, 0.1683, 0.0014], ["N", 0.1662, 0.6651, 0.0149], ["N", 0.3369, 0.9962, 0.012], ["N", 0.1667, 0.1648, 0.0148], ["N", 0.3336, 0.4983, 0.0113], ["N", 0.4983, 0.8306, 0.0125], ["N", 0.4992, 0.3322, 0.0148], ["N", 0.667, 0.6664, 0.0141], ["N", 0.8341, 0.9979, 0.0119], ["N", 0.6672, 0.1668, 0.0131], ["N", 0.837, 0.4996, 0.0146], ["N", 0.0002, 0.8326, 0.0126], ["N", 0.0058, 0.3328, 0.0125], ["Ga", 0.1666, 0.6665, 0.0542], ["Ga", 0.3336, 0.999, 0.0534], ["Ga", 0.1662, 0.1669, 0.0541], ["Ga", 0.3332, 0.4993, 0.0527], ["Ga", 0.4994, 0.8326, 0.0535], ["Ga", 0.4999, 0.3337, 0.0543], ["Ga", 0.6666, 0.6664, 0.0538], ["Ga", 0.8338, 0.9994, 0.0532], ["Ga", 0.6665, 0.1669, 0.0539], ["Ga", 0.8345, 0.5005, 0.0542], ["Ga", 1.0, 0.8333, 0.0533], ["Ga", 0.0019, 0.334, 0.0533], ["N", 0.0, 0.5, 0.0668], ["N", 0.1667, 0.8333, 0.0668], ["N", 0.0, 0.0, 0.0668], ["N", 0.1667, 0.3333, 0.0668], ["N", 0.3333, 0.6667, 0.0668], ["N", 0.3333, 0.1667, 0.0668], ["N", 0.5, 0.5, 0.0668], ["N", 0.6667, 0.8333, 0.0668], ["N", 0.5, 0.0, 0.0668], ["N", 0.6667, 0.3333, 0.0668], ["N", 0.8333, 0.6667, 0.0668], ["N", 0.8333, 0.1667, 0.0668], ["Ga", 0.0, 0.5, 0.1073], ["Ga", 0.1667, 0.8333, 0.1073], ["Ga", 0.0, 0.0, 0.1073], ["Ga", 0.1667, 0.3333, 0.1073], ["Ga", 0.3333, 0.6667, 0.1073], ["Ga", 0.3333, 0.1667, 0.1073], ["Ga", 0.5, 0.5, 0.1073], ["Ga", 0.6667, 0.8333, 0.1073], ["Ga", 0.5, 0.0, 0.1073], ["Ga", 0.6667, 0.3333, 0.1073], ["Ga", 0.8333, 0.6667, 0.1073], ["Ga", 0.8333, 0.1667, 0.1073], ["N", 0.1667, 0.6667, 0.1205], ["N", 0.3333, 1.0, 0.1205], ["N", 0.1667, 0.1667, 0.1205], ["N", 0.3333, 0.5, 0.1205], ["N", 0.5, 0.8333, 0.1205], ["N", 0.5, 0.3333, 0.1205], ["N", 0.6667, 0.6667, 0.1205], ["N", 0.8333, 1.0, 0.1205], ["N", 0.6667, 0.1667, 0.1205], ["N", 0.8333, 0.5, 0.1205], ["N", 0.0, 0.8333, 0.1205], ["N", 1.0, 0.3333, 0.1205], ["Ga", 0.1667, 0.6667, 0.1609], ["Ga", 0.3333, 1.0, 0.1609], ["Ga", 0.1667, 0.1667, 0.1609], ["Ga", 0.3333, 0.5, 0.1609], ["Ga", 0.5, 0.8333, 0.1609], ["Ga", 0.5, 0.3333, 0.1609], ["Ga", 0.6667, 0.6667, 0.1609], ["Ga", 0.8333, 1.0, 0.1609], ["Ga", 0.6667, 0.1667, 0.1609], ["Ga", 0.8333, 0.5, 0.1609], ["Ga", 0.0, 0.8333, 0.1609], ["Ga", 1.0, 0.3333, 0.1609], ["N", 0.0, 0.5, 0.1741], ["N", 0.1667, 0.8333, 0.1741], ["N", 0.0, 0.0, 0.1741], ["N", 0.1667, 0.3333, 0.1741], ["N", 0.3333, 0.6667, 0.1741], ["N", 0.3333, 0.1667, 0.1741], ["N", 0.5, 0.5, 0.1741], ["N", 0.6667, 0.8333, 0.1741], ["N", 0.5, 0.0, 0.1741], ["N", 0.6667, 0.3333, 0.1741], ["N", 0.8333, 0.6667, 0.1741], ["N", 0.8333, 0.1667, 0.1741], ["Ga", 0.0, 0.5, 0.2145], ["Ga", 0.1667, 0.8333, 0.2145], ["Ga", 0.0, 0.0, 0.2145], ["Ga", 0.1667, 0.3333, 0.2145], ["Ga", 0.3333, 0.6667, 0.2145], ["Ga", 0.3333, 0.1667, 0.2145], ["Ga", 0.5, 0.5, 0.2145], ["Ga", 0.6667, 0.8333, 0.2145], ["Ga", 0.5, 0.0, 0.2145], ["Ga", 0.6667, 0.3333, 0.2145], ["Ga", 0.8333, 0.6667, 0.2145], ["Ga", 0.8333, 0.1667, 0.2145], ["N", 0.1667, 0.6667, 0.2277], ["N", 0.3333, 1.0, 0.2277], ["N", 0.1667, 0.1667, 0.2277], ["N", 0.3333, 0.5, 0.2277], ["N", 0.5, 0.8333, 0.2277], ["N", 0.5, 0.3333, 0.2277], ["N", 0.6667, 0.6667, 0.2277], ["N", 0.8333, 1.0, 0.2277], ["N", 0.6667, 0.1667, 0.2277], ["N", 0.8333, 0.5, 0.2277], ["N", 0.0, 0.8333, 0.2277], ["N", 1.0, 0.3333, 0.2277], ["H", 0.3333, 1.0, 0.2488], ["H", 0.1667, 0.1667, 0.2488], ["H", 0.3333, 0.5, 0.2488], ["H", 0.5, 0.8333, 0.2488], ["H", 0.6667, 0.6667, 0.2488], ["H", 0.6667, 0.1667, 0.2488], ["H", 0.8333, 0.5, 0.2488], ["H", 0.0, 0.8333, 0.2488], ["H", 1.0, 0.3333, 0.2488], ["P", 0.8242, 0.992, 0.7775], ["Y", 0.8734, 0.3031, 0.7958], ["O", 0.4936, 0.8144, 0.7991], ["O", 0.4821, 0.8007, 0.7182], ["O", 0.2154, 0.4017, 0.6162], ["O", 0.1458, 0.7859, 0.9628], ["O", 0.6346, 0.8108, 0.9623], ["O", 0.3915, 0.5345, 0.6553], ["O", 0.0265, 0.5215, 0.963], ["O", 0.2753, 0.7908, 0.6923], ["O", 0.6694, 0.3691, 0.9654], ["P", 0.5904, 0.8787, 0.9402], ["O", 0.2744, 0.0804, 0.8747], ["Y", 0.6697, 0.355, 0.8888], ["O", 0.7815, 0.6167, 0.6175], ["O", 0.678, 0.4968, 0.9221], ["Y", 0.0408, 0.9606, 0.8167], ["O", 0.8216, 0.9874, 0.6582], ["O", 0.1677, 0.2794, 0.6677], ["O", 0.2895, 0.667, 0.9623], ["O", 0.036, 0.3554, 0.8358], ["O", 0.3122, 0.155, 0.9651], ["P", 0.6946, 0.3543, 0.7372], ["O", 0.1726, 0.86, 0.6148], ["O", 0.2027, 0.1404, 0.9204], ["Y", 0.3539, 0.7623, 0.8383], ["O", 0.5354, 0.4978, 0.9629], ["P", 0.075, 0.6007, 0.8906], ["O", 0.9476, 0.1673, 0.6942], ["O", 0.4583, 0.2333, 0.9087], ["O", 0.473, 0.5268, 0.7523], ["O", 0.8364, 0.6957, 0.6929], ["P", 0.4606, 0.423, 0.7313], ["O", 0.976, 0.4663, 0.6171], ["O", 0.4695, 0.2008, 0.6879], ["P", 0.6186, 0.7968, 0.7988], ["O", 0.7046, 0.2286, 0.9243], ["O", 0.6843, 0.1537, 0.8202], ["P", 0.8639, 0.645, 0.7201], ["O", 0.0459, 0.026, 0.9619], ["O", 0.6614, 0.3532, 0.6153], ["O", 0.8002, 0.634, 0.9638], ["O", 0.7837, 0.6611, 0.7436], ["O", 0.9599, 0.9941, 0.7758], ["O", 0.69, 0.85, 0.7656], ["O", 0.5402, 0.5094, 0.7052], ["P", 0.3207, 0.1011, 0.9071], ["O", 0.1964, 0.6328, 0.872], ["O", 0.9468, 0.4616, 0.8924], ["O", 0.8388, 0.1312, 0.6168], ["O", 0.7293, 0.0085, 0.9271], ["O", 0.9844, 0.3535, 0.6608], ["O", 0.2733, 0.9792, 0.658], ["P", 0.1846, 0.1535, 0.9518], ["O", 0.9327, 0.8166, 0.8508], ["Y", 0.077, 0.8045, 0.6804], ["Y", 0.6375, 0.723, 0.7251], ["O", 0.329, 0.3021, 0.7204], ["O", 0.1005, 0.3486, 0.7874], ["O", 0.6193, 0.4579, 0.657], ["Y", 0.3957, 0.3513, 0.6737], ["O", 0.2674, 0.0942, 0.8247], ["O", 0.7648, 0.5706, 0.8702], ["O", 0.963, 0.9908, 0.6169], ["P", 0.304, 0.5388, 0.6325], ["O", 0.1493, 0.6573, 0.9204], ["O", 0.195, 0.5769, 0.646], ["O", 0.2228, 0.322, 0.8313], ["O", 0.1266, 0.4224, 0.7053], ["O", 0.2962, 0.9683, 0.9184], ["O", 0.5549, 0.3512, 0.7422], ["O", 0.0199, 0.7054, 0.7223], ["O", 0.8367, 0.1964, 0.9637], ["O", 0.1819, 0.7633, 0.8178], ["O", 0.666, 0.1686, 0.8711], ["O", 0.5184, 0.4748, 0.6132], ["P", 0.0739, 0.3162, 0.6838], ["O", 0.7929, 0.4711, 0.7172], ["P", 0.0838, 0.2496, 0.852], ["O", 0.4822, 0.797, 0.9204], ["O", 0.576, 0.0084, 0.9586], ["P", 0.3725, 0.1351, 0.8477], ["P", 0.6699, 0.4991, 0.9525], ["O", 0.9406, 0.6005, 0.8363], ["P", 0.8319, 0.9949, 0.6262], ["O", 0.7568, 0.3432, 0.7631], ["P", 0.6487, 0.4782, 0.6268], ["P", 0.5177, 0.1182, 0.703], ["P", 0.1716, 0.4112, 0.8142], ["P", 0.4138, 0.8725, 0.7053], ["O", 0.1816, 0.2875, 0.9604], ["O", 0.4367, 0.0325, 0.8435], ["O", 0.3147, 0.1293, 0.6164], ["P", 0.7223, 0.1335, 0.9421], ["O", 0.4928, 0.2787, 0.8518], ["O", 0.4145, 0.9995, 0.7241], ["O", 0.5758, 0.9268, 0.8499], ["O", 0.6558, 0.215, 0.7193], ["O", 0.2762, 0.5614, 0.8165], ["O", 0.7613, 0.9422, 0.808], ["O", 0.9998, 0.5366, 0.793], ["P", 0.9056, 0.6767, 0.8604], ["P", 0.9045, 0.011, 0.6871], ["O", 0.9927, 0.5918, 0.6617], ["O", 0.4368, 0.9886, 0.6179], ["P", 0.1521, 0.658, 0.9522], ["O", 0.7931, 0.9258, 0.7075], ["O", 0.3871, 0.6633, 0.6131], ["P", 0.0313, 0.6681, 0.8082], ["O", 0.9823, 0.7601, 0.7953], ["O", 0.62, 0.6726, 0.8083], ["O", 0.0223, 0.9833, 0.683], ["O", 0.822, 0.1196, 0.7682], ["O", 0.0258, 0.712, 0.883], ["P", 0.3028, 0.9907, 0.6277], ["O", 0.6973, 0.8669, 0.616], ["P", 0.607, 0.0757, 0.8463], ["O", 0.9923, 0.1058, 0.8403], ["O", 0.5336, 0.0045, 0.6859], ["O", 0.114, 0.2797, 0.8811], ["P", 0.0302, 0.498, 0.6466]]}, "structure_after_r2scan": {"lattice_angstrom": [[9.567, 5.524, 0.0], [-9.567, 5.524, 0.0], [0.0, 0.0, 48.429]], "sites_fractional": [["Ga", 0.9972, 0.497, 0.5798], ["Ga", 0.1648, 0.8326, 0.5778], ["Ga", 0.9978, 0.9988, 0.5791], ["Ga", 0.1723, 0.341, 0.58], ["Ga", 0.3379, 0.6675, 0.5772], ["Ga", 0.3326, 0.1644, 0.5788], ["Ga", 0.4998, 0.4974, 0.5767], ["Ga", 0.6661, 0.8338, 0.5782], ["Ga", 0.4921, 0.9986, 0.5808], ["Ga", 0.6649, 0.3322, 0.5787], ["Ga", 0.826, 0.6605, 0.5808], ["Ga", 0.8332, 0.1634, 0.5792], ["N", 0.1658, 0.6637, 0.5669], ["N", 0.3304, 0.9984, 0.5644], ["N", 0.1655, 0.1689, 0.5676], ["N", 0.3355, 0.5001, 0.5642], ["N", 0.5014, 0.8385, 0.5661], ["N", 0.4973, 0.3278, 0.5646], ["N", 0.6661, 0.6679, 0.5655], ["N", 0.8336, 0.9996, 0.5646], ["N", 0.6647, 0.1637, 0.5677], ["N", 0.834, 0.4994, 0.566], ["N", 0.9938, 0.8287, 0.5671], ["N", 0.0005, 0.3319, 0.567], ["Ga", 0.1662, 0.666, 0.526], ["Ga", 0.3337, 0.0003, 0.5252], ["Ga", 0.1667, 0.1674, 0.5264], ["Ga", 0.3335, 0.4995, 0.5249], ["Ga", 0.5008, 0.8351, 0.5258], ["Ga", 0.4994, 0.332, 0.5252], ["Ga", 0.6673, 0.6673, 0.5256], ["Ga", 0.8335, 0.0001, 0.5252], ["Ga", 0.6659, 0.1658, 0.5265], ["Ga", 0.8336, 0.5004, 0.5259], ["Ga", 0.9982, 0.8323, 0.5262], ["Ga", 0.0003, 0.333, 0.5263], ["N", 0.0, 0.5, 0.5125], ["N", 0.1667, 0.8333, 0.5125], ["N", 0.0, 0.0, 0.5125], ["N", 0.1667, 0.3333, 0.5125], ["N", 0.3333, 0.6667, 0.5125], ["N", 0.3333, 0.1667, 0.5125], ["N", 0.5, 0.5, 0.5125], ["N", 0.6667, 0.8333, 0.5125], ["N", 0.5, 0.0, 0.5125], ["N", 0.6667, 0.3333, 0.5125], ["N", 0.8333, 0.6667, 0.5125], ["N", 0.8333, 0.1667, 0.5125], ["Ga", 0.0, 0.5, 0.4721], ["Ga", 0.1667, 0.8333, 0.4721], ["Ga", 0.0, 0.0, 0.4721], ["Ga", 0.1667, 0.3333, 0.4721], ["Ga", 0.3333, 0.6667, 0.4721], ["Ga", 0.3333, 0.1667, 0.4721], ["Ga", 0.5, 0.5, 0.4721], ["Ga", 0.6667, 0.8333, 0.4721], ["Ga", 0.5, 0.0, 0.4721], ["Ga", 0.6667, 0.3333, 0.4721], ["Ga", 0.8333, 0.6667, 0.4721], ["Ga", 0.8333, 0.1667, 0.4721], ["N", 0.1667, 0.6667, 0.4589], ["N", 0.3333, 1.0, 0.4589], ["N", 0.1667, 0.1667, 0.4589], ["N", 0.3333, 0.5, 0.4589], ["N", 0.5, 0.8333, 0.4589], ["N", 0.5, 0.3333, 0.4589], ["N", 0.6667, 0.6667, 0.4589], ["N", 0.8333, 1.0, 0.4589], ["N", 0.6667, 0.1667, 0.4589], ["N", 0.8333, 0.5, 0.4589], ["N", 0.0, 0.8333, 0.4589], ["N", 1.0, 0.3333, 0.4589], ["Ga", 0.1667, 0.6667, 0.4185], ["Ga", 0.3333, 1.0, 0.4185], ["Ga", 0.1667, 0.1667, 0.4185], ["Ga", 0.3333, 0.5, 0.4185], ["Ga", 0.5, 0.8333, 0.4185], ["Ga", 0.5, 0.3333, 0.4185], ["Ga", 0.6667, 0.6667, 0.4185], ["Ga", 0.8333, 1.0, 0.4185], ["Ga", 0.6667, 0.1667, 0.4185], ["Ga", 0.8333, 0.5, 0.4185], ["Ga", 0.0, 0.8333, 0.4185], ["Ga", 1.0, 0.3333, 0.4185], ["N", 0.0, 0.5, 0.4053], ["N", 0.1667, 0.8333, 0.4053], ["N", 0.0, 0.0, 0.4053], ["N", 0.1667, 0.3333, 0.4053], ["N", 0.3333, 0.6667, 0.4053], ["N", 0.3333, 0.1667, 0.4053], ["N", 0.5, 0.5, 0.4053], ["N", 0.6667, 0.8333, 0.4053], ["N", 0.5, 0.0, 0.4053], ["N", 0.6667, 0.3333, 0.4053], ["N", 0.8333, 0.6667, 0.4053], ["N", 0.8333, 0.1667, 0.4053], ["Ga", 0.0, 0.5, 0.3648], ["Ga", 0.1667, 0.8333, 0.3648], ["Ga", 0.0, 0.0, 0.3648], ["Ga", 0.1667, 0.3333, 0.3648], ["Ga", 0.3333, 0.6667, 0.3648], ["Ga", 0.3333, 0.1667, 0.3648], ["Ga", 0.5, 0.5, 0.3648], ["Ga", 0.6667, 0.8333, 0.3648], ["Ga", 0.5, 0.0, 0.3648], ["Ga", 0.6667, 0.3333, 0.3648], ["Ga", 0.8333, 0.6667, 0.3648], ["Ga", 0.8333, 0.1667, 0.3648], ["N", 0.1667, 0.6667, 0.3516], ["N", 0.3333, 1.0, 0.3516], ["N", 0.1667, 0.1667, 0.3516], ["N", 0.3333, 0.5, 0.3516], ["N", 0.5, 0.8333, 0.3516], ["N", 0.5, 0.3333, 0.3516], ["N", 0.6667, 0.6667, 0.3516], ["N", 0.8333, 1.0, 0.3516], ["N", 0.6667, 0.1667, 0.3516], ["N", 0.8333, 0.5, 0.3516], ["N", 0.0, 0.8333, 0.3516], ["N", 1.0, 0.3333, 0.3516], ["H", 0.3333, 1.0, 0.3306], ["H", 0.1667, 0.1667, 0.3306], ["H", 0.3333, 0.5, 0.3306], ["H", 0.5, 0.8333, 0.3306], ["H", 0.6667, 0.6667, 0.3306], ["H", 0.6667, 0.1667, 0.3306], ["H", 0.8333, 0.5, 0.3306], ["H", 0.0, 0.8333, 0.3306], ["H", 1.0, 0.3333, 0.3306], ["Ga", 0.0008, 0.5013, 0.0012], ["Ga", 0.1661, 0.8311, 0.0005], ["Ga", 0.0055, 0.003, 0.9994], ["Ga", 0.1698, 0.3294, 0.9982], ["Ga", 0.3275, 0.6651, 0.9998], ["Ga", 0.3353, 0.1684, 0.0025], ["Ga", 0.5027, 0.5013, 0.0001], ["Ga", 0.6662, 0.8309, 1.0], ["Ga", 0.5065, 0.0023, 0.9995], ["Ga", 0.6681, 0.3404, 0.0018], ["Ga", 0.834, 0.6669, 0.0013], ["Ga", 0.837, 0.1704, 0.0011], ["N", 0.1665, 0.667, 0.0152], ["N", 0.3377, 0.9987, 0.0121], ["N", 0.1671, 0.1669, 0.0149], ["N", 0.3335, 0.5001, 0.0116], ["N", 0.4987, 0.8329, 0.0122], ["N", 0.4993, 0.3345, 0.0148], ["N", 0.6672, 0.6694, 0.0143], ["N", 0.8348, 0.0003, 0.0119], ["N", 0.6679, 0.1699, 0.0129], ["N", 0.8374, 0.5021, 0.0148], ["N", 0.0014, 0.8356, 0.0129], ["N", 0.0057, 0.3348, 0.0126], ["Ga", 0.1666, 0.6666, 0.0543], ["Ga", 0.334, 0.9994, 0.0533], ["Ga", 0.1662, 0.167, 0.0541], ["Ga", 0.3331, 0.4995, 0.0527], ["Ga", 0.4994, 0.8329, 0.0532], ["Ga", 0.4999, 0.334, 0.0543], ["Ga", 0.6665, 0.6669, 0.0539], ["Ga", 0.8339, 0.9996, 0.0531], ["Ga", 0.6665, 0.1672, 0.0536], ["Ga", 0.8344, 0.5007, 0.0543], ["Ga", 0.0001, 0.8338, 0.0533], ["Ga", 0.0019, 0.3342, 0.0532], ["N", 0.0, 0.5, 0.0668], ["N", 0.1667, 0.8333, 0.0668], ["N", 0.0, 0.0, 0.0668], ["N", 0.1667, 0.3333, 0.0668], ["N", 0.3333, 0.6667, 0.0668], ["N", 0.3333, 0.1667, 0.0668], ["N", 0.5, 0.5, 0.0668], ["N", 0.6667, 0.8333, 0.0668], ["N", 0.5, 0.0, 0.0668], ["N", 0.6667, 0.3333, 0.0668], ["N", 0.8333, 0.6667, 0.0668], ["N", 0.8333, 0.1667, 0.0668], ["Ga", 0.0, 0.5, 0.1073], ["Ga", 0.1667, 0.8333, 0.1073], ["Ga", 0.0, 0.0, 0.1073], ["Ga", 0.1667, 0.3333, 0.1073], ["Ga", 0.3333, 0.6667, 0.1073], ["Ga", 0.3333, 0.1667, 0.1073], ["Ga", 0.5, 0.5, 0.1073], ["Ga", 0.6667, 0.8333, 0.1073], ["Ga", 0.5, 0.0, 0.1073], ["Ga", 0.6667, 0.3333, 0.1073], ["Ga", 0.8333, 0.6667, 0.1073], ["Ga", 0.8333, 0.1667, 0.1073], ["N", 0.1667, 0.6667, 0.1205], ["N", 0.3333, 1.0, 0.1205], ["N", 0.1667, 0.1667, 0.1205], ["N", 0.3333, 0.5, 0.1205], ["N", 0.5, 0.8333, 0.1205], ["N", 0.5, 0.3333, 0.1205], ["N", 0.6667, 0.6667, 0.1205], ["N", 0.8333, 1.0, 0.1205], ["N", 0.6667, 0.1667, 0.1205], ["N", 0.8333, 0.5, 0.1205], ["N", 0.0, 0.8333, 0.1205], ["N", 1.0, 0.3333, 0.1205], ["Ga", 0.1667, 0.6667, 0.1609], ["Ga", 0.3333, 1.0, 0.1609], ["Ga", 0.1667, 0.1667, 0.1609], ["Ga", 0.3333, 0.5, 0.1609], ["Ga", 0.5, 0.8333, 0.1609], ["Ga", 0.5, 0.3333, 0.1609], ["Ga", 0.6667, 0.6667, 0.1609], ["Ga", 0.8333, 1.0, 0.1609], ["Ga", 0.6667, 0.1667, 0.1609], ["Ga", 0.8333, 0.5, 0.1609], ["Ga", 0.0, 0.8333, 0.1609], ["Ga", 1.0, 0.3333, 0.1609], ["N", 0.0, 0.5, 0.1741], ["N", 0.1667, 0.8333, 0.1741], ["N", 0.0, 0.0, 0.1741], ["N", 0.1667, 0.3333, 0.1741], ["N", 0.3333, 0.6667, 0.1741], ["N", 0.3333, 0.1667, 0.1741], ["N", 0.5, 0.5, 0.1741], ["N", 0.6667, 0.8333, 0.1741], ["N", 0.5, 0.0, 0.1741], ["N", 0.6667, 0.3333, 0.1741], ["N", 0.8333, 0.6667, 0.1741], ["N", 0.8333, 0.1667, 0.1741], ["Ga", 0.0, 0.5, 0.2145], ["Ga", 0.1667, 0.8333, 0.2145], ["Ga", 0.0, 0.0, 0.2145], ["Ga", 0.1667, 0.3333, 0.2145], ["Ga", 0.3333, 0.6667, 0.2145], ["Ga", 0.3333, 0.1667, 0.2145], ["Ga", 0.5, 0.5, 0.2145], ["Ga", 0.6667, 0.8333, 0.2145], ["Ga", 0.5, 0.0, 0.2145], ["Ga", 0.6667, 0.3333, 0.2145], ["Ga", 0.8333, 0.6667, 0.2145], ["Ga", 0.8333, 0.1667, 0.2145], ["N", 0.1667, 0.6667, 0.2277], ["N", 0.3333, 1.0, 0.2277], ["N", 0.1667, 0.1667, 0.2277], ["N", 0.3333, 0.5, 0.2277], ["N", 0.5, 0.8333, 0.2277], ["N", 0.5, 0.3333, 0.2277], ["N", 0.6667, 0.6667, 0.2277], ["N", 0.8333, 1.0, 0.2277], ["N", 0.6667, 0.1667, 0.2277], ["N", 0.8333, 0.5, 0.2277], ["N", 0.0, 0.8333, 0.2277], ["N", 1.0, 0.3333, 0.2277], ["H", 0.3333, 1.0, 0.2488], ["H", 0.1667, 0.1667, 0.2488], ["H", 0.3333, 0.5, 0.2488], ["H", 0.5, 0.8333, 0.2488], ["H", 0.6667, 0.6667, 0.2488], ["H", 0.6667, 0.1667, 0.2488], ["H", 0.8333, 0.5, 0.2488], ["H", 0.0, 0.8333, 0.2488], ["H", 1.0, 0.3333, 0.2488], ["P", 0.8293, 0.0106, 0.7818], ["Y", 0.8822, 0.3241, 0.7992], ["O", 0.4988, 0.8237, 0.8031], ["O", 0.4807, 0.8146, 0.7237], ["O", 0.2172, 0.4016, 0.6168], ["O", 0.1502, 0.7919, 0.9633], ["O", 0.6445, 0.8243, 0.9618], ["O", 0.3973, 0.5393, 0.6553], ["O", 0.0219, 0.5266, 0.9634], ["O", 0.2775, 0.7982, 0.6955], ["O", 0.6693, 0.3806, 0.9656], ["P", 0.5917, 0.8851, 0.9398], ["O", 0.2828, 0.1033, 0.8746], ["Y", 0.6747, 0.3748, 0.8891], ["O", 0.7797, 0.6158, 0.618], ["O", 0.6816, 0.5139, 0.9225], ["Y", 0.0518, 0.9835, 0.8195], ["O", 0.8192, 0.9844, 0.6584], ["O", 0.1727, 0.2918, 0.6711], ["O", 0.2848, 0.6634, 0.9626], ["O", 0.0318, 0.369, 0.8411], ["O", 0.3146, 0.1625, 0.9652], ["P", 0.6938, 0.3675, 0.7414], ["O", 0.1764, 0.8583, 0.6152], ["O", 0.2057, 0.149, 0.9205], ["Y", 0.3588, 0.7785, 0.8413], ["O", 0.5366, 0.5095, 0.9632], ["P", 0.0699, 0.6112, 0.8912], ["O", 0.9428, 0.1647, 0.6941], ["O", 0.4635, 0.2521, 0.9096], ["O", 0.4737, 0.5423, 0.756], ["O", 0.8447, 0.6955, 0.6928], ["P", 0.462, 0.4387, 0.735], ["O", 0.9805, 0.4697, 0.6176], ["O", 0.466, 0.2096, 0.6919], ["P", 0.6264, 0.8103, 0.8029], ["O", 0.7079, 0.243, 0.9261], ["O", 0.6953, 0.1703, 0.8235], ["P", 0.8675, 0.6548, 0.7214], ["O", 0.0488, 0.0296, 0.9619], ["O", 0.6587, 0.3528, 0.616], ["O", 0.8022, 0.645, 0.9645], ["O", 0.7897, 0.6806, 0.744], ["O", 0.967, 0.0172, 0.7799], ["O", 0.6979, 0.8676, 0.7696], ["O", 0.542, 0.5253, 0.7087], ["P", 0.3291, 0.1178, 0.9068], ["O", 0.1907, 0.6414, 0.8729], ["O", 0.9393, 0.474, 0.8931], ["O", 0.8355, 0.1285, 0.617], ["O", 0.7248, 0.016, 0.9255], ["O", 0.9834, 0.3539, 0.6612], ["O", 0.2793, 0.9795, 0.6584], ["P", 0.186, 0.1588, 0.9518], ["O", 0.9401, 0.8391, 0.8532], ["Y", 0.0802, 0.8062, 0.6821], ["Y", 0.6344, 0.7375, 0.7302], ["O", 0.3298, 0.3185, 0.7242], ["O", 0.1068, 0.3568, 0.7942], ["O", 0.6162, 0.4589, 0.6576], ["Y", 0.3994, 0.3645, 0.6778], ["O", 0.281, 0.1213, 0.8247], ["O", 0.7661, 0.5922, 0.8713], ["O", 0.9634, 0.992, 0.6171], ["P", 0.3055, 0.5393, 0.633], ["O", 0.1463, 0.6614, 0.9212], ["O", 0.1971, 0.5752, 0.6473], ["O", 0.2214, 0.3391, 0.8409], ["O", 0.1055, 0.4187, 0.7081], ["O", 0.3094, 0.9852, 0.9173], ["O", 0.5558, 0.3683, 0.746], ["O", 0.0232, 0.7141, 0.7246], ["O", 0.839, 0.1943, 0.9634], ["O", 0.1889, 0.7838, 0.821], ["O", 0.6675, 0.1838, 0.874], ["O", 0.5172, 0.4754, 0.6134], ["P", 0.0679, 0.318, 0.6858], ["O", 0.7925, 0.4797, 0.7208], ["P", 0.0713, 0.2587, 0.8582], ["O", 0.4796, 0.7978, 0.9213], ["O", 0.5765, 0.0143, 0.9586], ["P", 0.384, 0.1578, 0.8479], ["P", 0.6714, 0.5114, 0.9528], ["O", 0.9445, 0.6209, 0.8382], ["P", 0.8308, 0.9933, 0.6265], ["O", 0.7555, 0.3591, 0.7676], ["P", 0.6459, 0.478, 0.6275], ["P", 0.514, 0.1281, 0.7075], ["P", 0.1732, 0.4232, 0.8212], ["P", 0.4122, 0.8829, 0.7096], ["O", 0.1802, 0.291, 0.9607], ["O", 0.4446, 0.0527, 0.8446], ["O", 0.3153, 0.1267, 0.6164], ["P", 0.7238, 0.141, 0.9419], ["O", 0.505, 0.3003, 0.8524], ["O", 0.4063, 0.008, 0.7278], ["O", 0.579, 0.9431, 0.8534], ["O", 0.6496, 0.2243, 0.7245], ["O", 0.2794, 0.5733, 0.8221], ["O", 0.7662, 0.9567, 0.8122], ["O", 0.0105, 0.5579, 0.7957], ["P", 0.9084, 0.6967, 0.862], ["P", 0.9022, 0.0092, 0.6874], ["O", 0.997, 0.5952, 0.6622], ["O", 0.4404, 0.9891, 0.618], ["P", 0.1502, 0.6607, 0.9526], ["O", 0.7906, 0.9231, 0.7076], ["O", 0.3844, 0.6634, 0.6133], ["P", 0.0395, 0.6894, 0.8106], ["O", 0.9921, 0.7828, 0.7976], ["O", 0.6309, 0.6872, 0.8118], ["O", 0.0221, 0.985, 0.6833], ["O", 0.824, 0.1365, 0.7727], ["O", 0.0254, 0.7266, 0.8853], ["P", 0.306, 0.99, 0.628], ["O", 0.698, 0.8644, 0.616], ["P", 0.6128, 0.0921, 0.849], ["O", 0.992, 0.1186, 0.8444], ["O", 0.5343, 0.0165, 0.6907], ["O", 0.0814, 0.2792, 0.8879], ["P", 0.0323, 0.4994, 0.6474]]}, "definitions": "The barrier for holes is the channel's valence edge less the insulator's, and that for electrons is the insulator's conduction edge less the channel's. By our own rule, the glass's valence edge passes over one filled level for every 20 anions, which in oxides usually puts it 0.2 to 0.7 eV under the highest, and with nitrogen can put it further. Its conduction edge passes over up to as many empty levels that are spread over fewer than ten atoms.", "run_times": ["r²SCAN and HSE06 on the channel's crystal (4 atoms): 11 s on 16 vCPUs (Intel Xeon).", "melt, quench and vibrations of the glass with PET-MAD, 6 runs (112 atoms): 2,803 to 3,543 s each on 4 vCPUs (AMD EPYC).", "r²SCAN relaxation of the glass in the DFT code, 6 runs (112 atoms): 217 to 678 s each on 16 vCPUs (AMD EPYC).", "levels of the glass in the DFT code, once with HSE06 and twice with dielectric-dependent PBE0, 6 runs (112 atoms): 293 to 518 s each on 16 vCPUs (AMD EPYC, Intel Xeon).", "melt and quench of the insulator on the channel with PET-MAD, 10 runs (289 atoms): 969 to 1,765 s each on 16 vCPUs (AMD EPYC, Intel Xeon).", "r²SCAN relaxation of the stack in the DFT code, 10 runs (379 atoms): 657 to 1,881 s each on 16 vCPUs (Intel Xeon)."]}